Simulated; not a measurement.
{"film": "amorphous In–Ga–Zn oxide (In:Ga:Zn = 4:2:3)", "defect": "an oxygen vacancy", "method": "Plane-wave PAW DFT in VASP 6.6.1, with the potentials In_d, Ga_d_GW, Zn, O and H, at 450 eV, in a periodic amorphous cell of about 72 metal atoms, made self-consistent at the one k-point (¼, ¼, ¼). Each run begins with a rough one in PBEsol, which in a charged cell gives a BRMIX warning, as it starts from neutral atoms. Every run is a single point at a structure that r²SCAN relaxed in our DFT code, in a cell that a learned potential had quenched. A defect's structure is a minimum from a search about one site. It needn't be the lowest there, nor its charge the stable one. The cell has one defect for about 100 O, and a uniform background cancels any charge. Its O are matched to the perfect film's by the least movement, which also names any vacant site, and a distance from the defect is from the nearest of that site and its H. The O K edge is the absorption of X-rays by one O's 1s electron, in the dipole approximation, as the mean of three polarisations. The cell is made self-consistent, without spin, with a whole 1s electron or half of one taken from that O and from the cell, in the meta-GGA r²SCAN or LAK. With that density held, the empty levels are found at four special k-points. A line's energy is its level, plus the cost in total energy of the whole hole in the same functional, plus one constant for each method, which puts crystalline ZnO's highest peak at 537.6 eV, the median of seven published spectra, which span 1.1 eV. Lines are Gaussians, 1 eV wide at half height, and there are no vibrations or excitations of a second electron. Everything is for 528 to 548 eV. The edge is where the cross-section first reaches 0.25 Mb, the mean energy is weighted by it, and a peak is a maximum that stands out by 3% of the highest. An initial-state shift is the depth of r²SCAN's 1s level with no hole, less the mean in the perfect cell. For that, the levels of the half of the atoms that lie furthest from the defect are aligned with the perfect cell's. The O is the hydroxyl's, or at a vacancy the one within 4 Å whose level the vacancy changes most, up or down. It's compared with the O at the same site of the perfect film. A film's spectrum would be the mean over all its O. In, Ga and Zn count as bonded to O within 2.65, 2.35 and 2.5 Å, and to H within 2.45, 2.2 and 2.25, and H to O within 1.3.", "film's_making": "The film is modelled by 6 cubic, periodic and stoichiometric cells of 168 atoms, with no surface and no hydrogen of their own. A learned potential cooled each from a melt, at 10 K/ps from 1,900 to 700 K, at no pressure. 2 more of this film's cells were dropped for beginning to crystallise. r²SCAN relaxed the cells to zero pressure, though a cube keeps a shear stress of about 1 GPa, and aged them: it put a vacancy (neutral, and +2) or a proton at each O, or a hydride beside each metal atom, relaxed, undid that and relaxed again, and kept any form that was over 0.04 eV lower with no O–O or metal–metal bond. A wider search can still find lower ones. A sputtered or ALD film isn't made so, and its structure may differ.", "known_errors": "At three sites in r²SCAN with a whole hole, a 3×3×3 mesh in place of the four k-points changed the cross-section by 1% on average, and moved the edge and peaks by at most 0.1 eV, though a faint peak can come or go. No larger cell was tried, and no second code has repeated a spectrum.", "lab_check": "Six measured peaks of crystalline β-Ga₂O₃, In₂O₃ and Mg(OH)₂ were compared with our nearest ones. On the scale that we had fixed beforehand, from the highest peaks of ZnO and MgO, r²SCAN's with a whole hole were 1.0 eV off on average, or 30% of the peaks' spacing, which misses our bar of 15%. That matched different peaks of MgO, so after seeing the spectra we set the scale here on ZnO alone. On it the miss is 0.5 eV (15%) with a whole hole in either functional, which is no fresh test. Half a hole does as well on the oxides, but gives no separate first peak in the hydroxide. The heights weren't checked, and we found no measured spectrum of a film like these or of a defect.", "series": "O K edges: oxygen vacancies in amorphous In–Ga–Zn oxide (In:Ga:Zn = 4:2:3)", "cell": {"name": "cell 2, site 107", "atoms_with_no_defect": "In32 Ga16 Zn24 O96", "side_Å": 12.93, "film's_density_g/cm³": 6.04}, "charge": "0", "metals_about_the_vacant_site_in_the_perfect_film": "InGaZn2", "atoms_within_4_Å_of_the_defect_or_described_below,_by_their_numbers_in_this_cell,_xyz_in_Å": "the vacant site: 0.00 0.00 0.00; Ga 42: 0.41 1.31 0.98; Zn 51: 0.99 0.55 -1.56; Zn 71: 1.63 -1.05 0.27; O 117: -1.98 -0.32 -1.90; O 103: -0.43 1.00 2.65; In 18: -2.60 -1.25 -0.09; O 114: -0.47 2.97 0.63; O 127: 0.61 -1.77 2.47; O 118: 2.76 -0.51 -1.44; O 125: -2.24 -1.08 1.96; O 75: 1.40 -2.78 -0.65; O 101: 0.89 2.52 -1.73; Ga 40: -0.75 -0.71 3.08; O 110: 2.12 2.06 1.38; O 99: 0.59 -0.12 -3.28; O 122: 3.19 -0.92 1.43; Ga 33: -1.08 -0.86 -3.44; In 17: -1.07 3.29 -1.46; O 163: -2.14 -3.05 -0.95; Zn 63: 2.48 2.99 -0.39; In 0: -0.22 -3.66 -1.59", "O": "atom 117", "is": "the most changed O within 4 Å", "neighbours_(and_how_many_O_each_metal_has)": "Ga at 1.87 Å (4 O), In at 2.13 Å (4 O), In at 2.16 Å (5 O)", "from_the_defect_Å": 2.76, "in_the_perfect_film": "Ga at 1.84 Å (4 O), In at 2.10 Å (5 O), In at 2.13 Å (5 O)", "moved_from_there_Å": 0.34, "initial-state_shift_in_r²SCAN_eV": -0.08, "of_which_the_change_from_the_perfect_film_eV": 0.22, "absorption_in_the_perfect_film": {"cross-section_in_Mb_at_every_0.5_eV_from_528_eV": {"r²SCAN, whole hole": "0.00 0.00 0.00 0.00 0.01 0.06 0.14 0.27 0.44 0.56 0.61 0.69 0.75 0.71 0.61 0.56 0.58 0.62 0.61 0.60 0.68 0.78 0.86 0.90 0.90 0.85 0.70 0.58 0.50 0.43 0.40 0.37 0.35 0.33 0.30 0.29 0.28 0.27 0.27 0.29 0.30", "r²SCAN, half a hole": "0.00 0.00 0.00 0.01 0.04 0.11 0.21 0.35 0.48 0.54 0.60 0.67 0.70 0.69 0.65 0.64 0.65 0.64 0.61 0.63 0.72 0.85 0.93 1.02 1.17 1.16 0.98 0.82 0.68 0.57 0.49 0.45 0.42 0.39 0.37 0.35 0.33 0.32 0.32 0.33 0.35", "LAK, whole hole": "0.00 0.00 0.00 0.00 0.02 0.07 0.15 0.28 0.44 0.54 0.60 0.67 0.72 0.68 0.59 0.55 0.58 0.60 0.58 0.58 0.65 0.75 0.82 0.86 0.87 0.84 0.70 0.58 0.50 0.43 0.40 0.37 0.34 0.31 0.29 0.29 0.28 0.27 0.27 0.28 0.30"}, "peaks_in_eV_(and_Mb)": {"r²SCAN, whole hole": "534.1 (0.75), 539.9 (0.91)", "r²SCAN, half a hole": "534.0 (0.70), 540.2 (1.20)", "LAK, whole hole": "534.0 (0.72), 536.4 (0.60), 540.1 (0.87)"}, "edge_eV": {"r²SCAN, whole hole": 531.44, "r²SCAN, half a hole": 531.14, "LAK, whole hole": 531.41}, "mean_energy_eV": {"r²SCAN, whole hole": 538.64, "r²SCAN, half a hole": 538.9, "LAK, whole hole": 538.65}}, "absorption_with_the_defect": {"cross-section_in_Mb_at_every_0.5_eV_from_528_eV": {"r²SCAN, whole hole": "0.00 0.00 0.00 0.00 0.01 0.07 0.19 0.33 0.49 0.64 0.82 0.89 0.82 0.68 0.53 0.51 0.56 0.63 0.62 0.58 0.58 0.66 0.78 0.81 0.75 0.66 0.57 0.55 0.53 0.43 0.39 0.37 0.36 0.37 0.36 0.34 0.32 0.31 0.32 0.36 0.39", "r²SCAN, half a hole": "0.00 0.00 0.00 0.01 0.05 0.15 0.26 0.38 0.50 0.65 0.80 0.84 0.88 0.78 0.63 0.61 0.68 0.72 0.67 0.61 0.63 0.76 0.87 0.93 1.00 0.91 0.79 0.74 0.62 0.54 0.47 0.44 0.44 0.44 0.43 0.40 0.37 0.36 0.39 0.43 0.44", "LAK, whole hole": "0.00 0.00 0.00 0.00 0.02 0.09 0.20 0.34 0.50 0.64 0.81 0.87 0.79 0.63 0.50 0.51 0.56 0.61 0.59 0.55 0.55 0.62 0.74 0.78 0.73 0.65 0.56 0.56 0.55 0.45 0.39 0.37 0.36 0.37 0.35 0.34 0.32 0.31 0.32 0.35 0.39"}, "peaks_in_eV_(and_Mb)": {"r²SCAN, whole hole": "533.4 (0.90), 536.7 (0.64), 539.3 (0.82)", "r²SCAN, half a hole": "534.0 (0.88), 536.4 (0.72), 540.0 (1.00)", "LAK, whole hole": "533.4 (0.87), 536.6 (0.61), 539.4 (0.79)"}, "edge_eV": {"r²SCAN, whole hole": 531.23, "r²SCAN, half a hole": 530.94, "LAK, whole hole": 531.17}, "mean_energy_eV": {"r²SCAN, whole hole": 538.55, "r²SCAN, half a hole": 538.74, "LAK, whole hole": 538.56}}, "change_from_the_perfect_film_eV": {"edge": {"r²SCAN, whole hole": -0.21, "r²SCAN, half a hole": -0.2, "LAK, whole hole": -0.23}, "mean energy": {"r²SCAN, whole hole": -0.08, "r²SCAN, half a hole": -0.17, "LAK, whole hole": -0.08}}, "run_times": ["r²SCAN ground state, with core levels and field gradients, in VASP, 2 runs (167 to 168 atoms): 508 to 1,368 s each on 16 vCPUs (AMD EPYC, Intel Xeon).", "r²SCAN single point with a core hole, and its absorption at that density, in VASP, 2 runs (167 to 168 atoms): 2,847 to 2,966 s each on 16 vCPUs (AMD EPYC, Intel Xeon).", "r²SCAN single point with half a core hole, and its absorption at that density, in VASP, 2 runs (167 to 168 atoms): 1,427 to 2,277 s each on 16 vCPUs (AMD EPYC, Intel Xeon).", "LAK single point with a core hole, and its absorption at that density, in VASP, 2 runs (167 to 168 atoms): 2,114 to 2,832 s each on 16 vCPUs (AMD EPYC, Intel Xeon).", "LAK ground state, with core levels and field gradients, in VASP, 2 runs (167 to 168 atoms): 656 to 990 s each on 16 vCPUs (AMD EPYC, Intel Xeon)."]}